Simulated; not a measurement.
{"formula": "Mg2NCl", "space_group": "R-3m", "property": "orbital make-up of the electronic states", "method": {"name": "r²SCAN, with Löwdin's projections of the states", "program": "our DFT code", "known_error": "In our tests on 61 crystals, our DFT code and VASP agreed within 0.05 eV on a centre and 1 point on a share nine times in ten, but another choice of orbitals often changes a share by 10 to 60% of itself, and typically moves a centre by 0.1 eV, or by 0.3 for an early metal's d and 0.7 for a metal's p."}, "notes": ["Our DFT code projects the states on free atoms' orbitals, made orthogonal by Löwdin's method, and our own script averages over energy, so counts and shares are approximate.", "A shell's centre is the mean energy of the middle 80% of its filled states, over all its element's atoms, and its marks are the means around their 10% and 90% points. Its count includes its share of the bonds, so a formally empty shell has one too.", "What a shell has below the lowest energy that is counted, as in the 2s bands of N, O and F, is left out, so its count can be short.", "Energies are from the valence-band top, and states are counted down to −12 eV. A shell may have gaps between its marks, so its centre is a mean and needn't be a level. Weight in a distant band can pull a mark far out, and the centre too.", "The shares of the highest filled and the lowest empty state are means over any states that are degenerate with them. Those within 0.3 eV can differ, since a flatter band nearby can outweigh that state.", "The remaining notes are on the crystal's structure and ground state.", "The gap in r²SCAN is typically 20 to 30% too narrow, by our tests."], "caution": "Some of these results are doubtful; see the notes after them.", "structure": {"cell": {"a": 3.293, "c": 17.817}, "sites": [["Mg", "6c", 0, 0, 0.2771], ["N", "3a", 0, 0, 0], ["Cl", "3b", 0, 0, 0.5]], "relaxed_in": "r²SCAN", "starting_structure": "a calculated one from the Materials Project"}, "values": {"filled_shells": {"N 2p": {"electrons_per_atom": 5.1, "centre_eV": -1.53, "lower_mark_eV": -3.4, "upper_mark_eV": -0.5}, "Cl 3p": {"electrons_per_atom": 5.7, "centre_eV": -4.66, "lower_mark_eV": -6.1, "upper_mark_eV": -2.8}}, "shares_within_0.3_eV_of_the_valence_band_top_percent": {"N 2p": 96, "the rest": 4}, "shares_within_0.3_eV_of_the_conduction_band_bottom_percent": {"N 2p": 3, "Cl 3p": 1, "the rest": 96}, "shares_of_the_highest_filled_state_percent": {"N 2p": 96, "Cl 3p": 1, "the rest": 3}, "shares_of_the_lowest_empty_state_percent": {"the rest": 100}}, "ground_state": {"method": "r²SCAN", "program": "our DFT code", "energy_above_hull_meV_per_atom": 5, "magnetic_order": "none"}, "notes_on_the_results": {"notes": ["The rest of the states lies in shells that aren't named, such as most elements' outer s, or in no orbital, as between the atoms. At the conduction-band bottom it is so large that the named shells are a poor description. Most metals' empty p shells aren't projected on, so their neighbours' counts and shares take in part of that weight."]}, "run_times": {"this_property": ["Our DFT code, r²SCAN single point with density of states (4 atoms, 9×9×9 k-mesh, 20×20×20 k-mesh for the density of states): 18 s on 4 vCPUs (Intel Xeon)."]}}